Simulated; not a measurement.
{"formula": "C10H12AgN3O6", "space_group": "P-1", "property": "orbital make-up of the electronic states", "method": {"name": "r²SCAN+rVV10, with Löwdin's projections of the states", "program": "our DFT code", "known_error": "In our tests on 61 crystals, our DFT code and VASP agreed within 0.05 eV on a centre and 1 point on a share nine times in ten, but another choice of orbitals often changes a share by 10 to 60% of itself, and typically moves a centre by 0.1 eV, or by 0.3 for an early metal's d and 0.7 for a metal's p."}, "notes": ["Our DFT code projects the states on free atoms' orbitals, made orthogonal by Löwdin's method, and our own script averages over energy, so counts and shares are approximate.", "A shell's centre is the mean energy of the middle 80% of its filled states, over all its element's atoms, and its marks are the means around their 10% and 90% points. Its count includes its share of the bonds, so a formally empty shell has one too.", "Energies are from the valence-band top, and states are counted down to −12 eV. A shell may have gaps between its marks, so its centre is a mean and needn't be a level. Weight in a distant band can pull a mark far out, and the centre too.", "The shares of the highest filled and the lowest empty state are means over any states that are degenerate with them. Those within 0.3 eV can differ, since a flatter band nearby can outweigh that state.", "The rest of the states lies in shells that aren't named, such as most elements' outer s, or in no orbital, as between the atoms. Most metals' empty p shells aren't projected on, so their neighbours' counts and shares take in part of that weight.", "The remaining notes are on the crystal's structure and ground state.", "r²SCAN+rVV10 puts Cu's and Ag's filled d levels too high, so such a compound's gap is typically 0.6 to 1.1 eV too narrow, and can close."], "caution": "Some of these results are doubtful; see the notes after them.", "structure": {"cell": {"a": 7.751, "b": 8.441, "c": 10.298, "alpha": 80.69, "beta": 70.34, "gamma": 73.93}, "sites": [["Ag", "2i", 0.1939, 0.0381, 0.4413], ["C", "2i", 0.0233, 0.6699, 0.6964], ["C", "2i", 0.0223, 0.1957, 0.0676], ["C", "2i", 0.0921, 0.6467, 0.9097], ["C", "2i", 0.1075, 0.1097, 0.1654], ["C", "2i", 0.1121, 0.5763, 0.7906], ["C", "2i", 0.3389, 0.9492, 0.6926], ["C", "2i", 0.438, 0.8561, 0.7817], ["C", "2i", 0.4415, 0.356, 0.3763], ["C", "2i", 0.457, 0.7437, 0.5405], ["C", "2i", 0.4513, 0.3015, 0.2535], ["O", "2i", 0.0711, 0.3001, 0.615], ["O", "2i", 0.1583, 0.6649, 0.191], ["O", "2i", 0.1985, 0.7466, 0.3659], ["O", "2i", 0.2187, 0.4212, 0.7668], ["O", "2i", 0.4202, 0.924, 0.8955], ["O", "2i", 0.4649, 0.3156, 0.9365], ["N", "2i", 0.082, 0.1761, 0.2824], ["N", "2i", 0.0971, 0.7039, 0.3133], ["N", "2i", 0.347, 0.8936, 0.576], ["H", "2i", 0.0388, 0.6212, 0.6008], ["H", "2i", 0.0453, 0.1392, 0.9741], ["H", "2i", 0.1628, 0.5776, 0.9831], ["H", "2i", 0.1732, 0.373, 0.7062], ["H", "2i", 0.1977, -0.0136, 0.1512], ["H", "2i", 0.2503, 0.0712, 0.7177], ["H", "2i", 0.3557, 0.4768, 0.4077], ["H", "2i", 0.3751, 0.3776, 0.1856], ["H", "2i", 0.3901, 0.3209, 0.8763], ["H", "2i", 0.4117, 0.6696, 0.123], ["H", "2i", 0.4802, 0.8403, 0.9581], ["H", "2i", 0.4608, 0.7046, 0.4443]], "relaxed_in": "r²SCAN+rVV10", "starting_structure": "a measured one from the Crystallography Open Database"}, "values": {"filled_shells": {"Ag 4d": {"electrons_per_atom": 9.8, "centre_eV": -2.28, "lower_mark_eV": -3.9, "upper_mark_eV": -1.0}, "C 2p": {"electrons_per_atom": 2.8, "centre_eV": -5.62, "lower_mark_eV": -10.5, "upper_mark_eV": -1.4}, "O 2p": {"electrons_per_atom": 4.7, "centre_eV": -4.63, "lower_mark_eV": -9.3, "upper_mark_eV": -1.6}, "N 2p": {"electrons_per_atom": 3.0, "centre_eV": -6.04, "lower_mark_eV": -10.1, "upper_mark_eV": -1.9}, "H 1s": {"electrons_per_atom": 0.6, "centre_eV": -6.92, "lower_mark_eV": -10.8, "upper_mark_eV": -3.9}}, "shares_within_0.3_eV_of_the_valence_band_top_percent": {"Ag 4d": 45, "N 2p": 18, "C 2p": 12, "O 2p": 6, "H 1s": 2, "the rest": 17}, "shares_within_0.3_eV_of_the_conduction_band_bottom_percent": {"N 2p": 32, "C 2p": 31, "O 2p": 29, "H 1s": 1, "Ag 4d": 1, "the rest": 7}, "shares_of_the_highest_filled_state_percent": {"Ag 4d": 45, "N 2p": 18, "C 2p": 11, "O 2p": 7, "H 1s": 2, "the rest": 17}, "shares_of_the_lowest_empty_state_percent": {"C 2p": 51, "N 2p": 28, "O 2p": 10, "Ag 4d": 1, "H 1s": 1, "the rest": 9}}, "ground_state": {"method": "r²SCAN+rVV10", "program": "our DFT code", "energy_above_hull_meV_per_atom": 343, "magnetic_order": "none"}, "notes_on_the_results": {"notes": ["What a shell has below the lowest energy that is counted, as in the 2s bands of N, O and F, is left out, so its count can be short. That limit may run through a band here, so the marks and centres of C 2p, N 2p and H 1s may depend on it.", "The remaining notes are on the crystal's structure and ground state.", "Its volume ends 8% smaller than in the measured structure from which it began. The calculation leaves out thermal and zero-point expansion."]}, "run_times": {"this_property": ["Our DFT code, r²SCAN+rVV10 single point with density of states (64 atoms, 36 k-points, 336-point k-mesh for the density of states): 2.1 min on 16 vCPUs (AMD EPYC)."]}}